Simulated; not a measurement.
{"formula": "NaMgF3", "space_group": "Pnma", "property": "relaxed structure and ground state", "method": {"name": "RPBE", "program": "dft", "in_general": "The crystal is relaxed with density functional theory in a plane-wave PAW code, using RPBE, a GGA functional, with spin. DFT starts from a learned potential's guess (PET-MAD or PET-OMat) where that lies near the starting structure, and from the starting structure too where the guess goes far. A few collinear magnetic orders are tried wherever a moment survives, and the relaxation keeps the starting symmetry unless such an order lowers it. All this is at 0 K, for perfectly ordered crystals, without zero-point energy, spin–orbit coupling, a Hubbard U or long-range dispersion forces."}, "structure": {"cell": {"a": 5.673, "b": 7.927, "c": 5.538}, "sites": [["Na", "4c", 0.0435, 0.25, 0.4896], ["Mg", "4a", 0, 0, 0], ["F", "4c", 0.4721, 0.25, 0.5876], ["F", "8d", 0.2071, 0.5458, 0.705]], "relaxed_in": "RPBE", "starting_structure": "a measured one from the Crystallography Open Database", "before_relaxation": {"space_group": "Pnma", "cell": {"a": 5.489, "b": 7.669, "c": 5.362}, "sites": [["Na", "4c", 0.044, 0.25, 0.4906], ["Mg", "4a", 0, 0, 0], ["F", "4c", 0.4727, 0.25, 0.5863], ["F", "8d", 0.2041, 0.547, 0.703]]}}, "values": {"volume_Å3_per_atom": 12.45, "density_g_per_cm3": 2.78, "formation_energy_eV_per_atom": -3.121, "band_gap_eV": 6.67, "least_direct_gap_eV": 6.67, "magnetic_order": "none"}, "measured": ["Measured at 300 K: a = 5.489 Å, b = 7.669 Å and c = 5.362 Å (Mitchell et al., Physics and Chemistry of Minerals, 2007; COD 9010943). The relaxed volume is 10.3% larger. In the measured cell, the relaxed fractional coordinates put every atom within 0.03 Å of its measured place."], "notes_on_the_results": {"notes": ["Relaxed NaMgF₃: space group Pnma, 20 atoms in the primitive cell, 12.45 Å³ per atom, 2.78 g/cm³", "Neighbours: Na has 8 F at 2.38 to 2.79 Å [2 more F at 3.22 to 3.29 Å]. Mg has 6 F (4 at 2.04 and 2 at 2.05 Å) [MgF₆ octahedron]. F1 has 2 Mg at 2.05 Å (151° apart) and 2 Na at 2.38 and 2.49 Å. F2 has 2 Mg at 2.04 Å (152° apart) and 3 Na (1 at 2.41, 1 at 2.67 and 1 at 2.79 Å). The shortest Na–Mg distance is 3.26 Å, Na–Na 3.88 Å and Mg–Mg 3.96 Å.", "Formation energy: −3.121 eV per atom, from bcc Na (space group Im-3m), hcp Mg (space group P6_3/mmc) and F₂ molecules.", "Magnetism: no moments survive from a start with parallel spins.", "Band gap (RPBE): 6.67 eV, direct, at Γ."]}, "run_times": {"this_calculation": ["The learned potential PET-MAD, first guess at the structure, which DFT may not use (20 atoms): 10 s on 4 vCPUs (AMD EPYC).", "RPBE single point, 2 runs (20 atoms): 7 s (150 k-points) and 8 s (36 k-points, spin-polarised) on 4 vCPUs (AMD EPYC).", "RPBE relaxation (20 atoms, 36 k-points, 6 steps): 17 s on 4 vCPUs (AMD EPYC).", "RPBE single point with band energies, 2 runs (20 atoms, 36 k-points): 3 s (bands at 5 k-points) and 13 s (bands at 74 k-points) on 4 vCPUs (AMD EPYC).", "Together these used 3.9 vCPU-minutes."]}}